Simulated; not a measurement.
{"formula": "AcFeTeO6", "space_group": "P-31c", "property": "effective masses", "method": {"name": "r²SCAN+U without spin–orbit coupling or phonons, as the bare bands' conductivity masses, averaged over each edge's carriers at 300 K", "program": "The DFT code and BoltzTraP2 26.3.1"}, "notes": ["A carrier's mass is the harmonic mean over directions.", "The distance to the next band is the least at one k-point, among the states within 0.1 eV of the edge.", "The masses are averaged over magnetic domains.", "The moments are held in their order, which a real crystal may have lost at 300 K. Another order, even of nearly the same energy, can halve or double a heavy mass.", "Values are capped at 50 mₑ. A heavier mass is only rough, and the interpolation's noise can make it far too light.", "These masses can depend strongly on the U, and with the same U two codes differed by a quarter in one of our tests. Real carriers in such a crystal may hop as small polarons, which are left out.", "The remaining notes are on the crystal's structure and ground state.", "In our tests on oxides, the gap in r²SCAN with a U missed measured ones by 0.5 eV on average, and was about as often too wide as too narrow.", "r²SCAN+U can choose the wrong magnetic order, or give one to a crystal that really has none."], "caution": "Some of these results are doubtful; see the notes after them.", "values": {"electron_mass_mₑ": 6.7, "electron_masses_by_direction_mₑ": {"in the ab plane": 4.6, "along c": "over 50"}, "electron_density_of_states_mass_mₑ": 7.7, "effective_density_of_conduction_states_at_300_K_per_cm3": 5.3e+20, "distance_to_the_next_conduction_band_of_its_spin_eV": 0.0, "hole_mass_mₑ": 6.8, "hole_masses_by_direction_mₑ": {"in the ab plane": 6.6, "along c": 7.3}, "hole_density_of_states_mass_mₑ": 9.6, "effective_density_of_valence_states_at_300_K_per_cm3": 7.5e+20, "distance_to_the_next_valence_band_of_its_spin_eV": 0.0}, "structure": {"cell": {"a": 5.25, "c": 10.739}, "sites": [["Fe", "2c", "1/3", "2/3", 0.25], ["Ac", "2b", 0, 0, 0], ["Te", "2d", "2/3", "1/3", 0.25], ["O", "12i", 0.0143, 0.3852, 0.6477]], "relaxed_in": "r²SCAN+U (U = 2.5 eV on Fe)", "starting_structure": "a guess, made by putting other elements into another crystal's structure, and relaxing or resizing it with learned potentials"}, "ground_state": {"method": "r²SCAN+U", "program": "dft", "energy_above_hull_meV_per_atom": 0, "magnetic_order": "antiferromagnetic"}, "notes_on_the_results": {"notes": ["Electrons: 4.62 mₑ in the ab plane and 83 along c, with a harmonic mean of 6.74. Their density-of-states mass, with all bands and valleys, is 7.68 mₑ. At the edge's own wavevector, the next band of its spin lies 0.01 eV higher. Among the states within 0.1 eV of the edge, that vertical distance falls to zero.", "The magnetic cell is twice as large as the crystal's primitive cell. That folds the bands, so the next band can be the same one, brought from another wavevector."], "on_the_method": {"known_error": "We have no test on magnets or on bands as narrow as its electrons' and holes', whose masses depend strongly on the functional and the U, and whose real carriers often hop as small polarons."}}, "run_times": {"this_property": ["r²SCAN+U single point with band energies, 6 runs (36 atoms, 96 k-points, spin-polarised): from 1.9 min (bands at 1 k-point) to 14 min (bands at 320 k-points) on 16 vCPUs, summing to 40 min.", "BoltzTraP2, band interpolation and Boltzmann transport (36 atoms, 20 bands, 425 irreducible k-points): 6 s on 4 vCPUs (AMD EPYC).", "Together these used 11 vCPU-hours."]}}